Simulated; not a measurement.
{"formula": "SmPd2Al3", "space_group": "P6/mmm", "property": "relaxed structure and ground state", "method": {"name": "SCAN", "program": "VASP 6.6.1", "in_general": "The crystal is relaxed with density functional theory in VASP, a plane-wave PAW code, using SCAN, a meta-GGA functional, with spin. DFT starts from a learned potential's guess (PET-MAD or PET-OMat) where that lies near the starting structure, and from the starting structure too where the guess goes far. A few collinear magnetic orders are tried wherever a moment survives, and the relaxation keeps the starting symmetry unless such an order lowers it. All this is at 0 K, for perfectly ordered crystals, without zero-point energy, spin–orbit coupling, a Hubbard U or long-range dispersion forces. VASP gives the energies, forces and stresses, and our own optimiser moves the atoms and the cell, with the stress corrected for the finite cutoff.", "caveats": ["Holding 4f in the core can leave false steps in formation energy against La and Lu, which keep it in the valence. We haven't measured them in SCAN. A frozen 4f shell overstates the lanthanides' contraction. In our r²SCAN tests against measured cells, insulators' volumes were typically 2% too large with Pr or Nd and 1 to 2% too small with Dy to Tm, against 0.5% too large with Y, La or Lu.", "Our PAW files hold the 4f electrons of Sm in the core, as those of a trivalent ion, so its 4f moments and levels are left out unless a method treats that shell by name."]}, "notes": ["Sm is calculated as trivalent, with its 4f electrons held in the core, so their moment and levels are left out.", "Holding 4f in the core can leave false steps in formation energy against La and Lu, which keep it in the valence. We haven't measured them in SCAN. A frozen 4f shell overstates the lanthanides' contraction. In our r²SCAN tests against measured cells, insulators' volumes were typically 2% too large with Pr or Nd and 1 to 2% too small with Dy to Tm, against 0.5% too large with Y, La or Lu."], "structure": {"cell": {"a": 5.414, "c": 4.144}, "sites": [["Sm", "1a", 0, 0, 0], ["Pd", "2c", "1/3", "2/3", 0], ["Al", "3g", 0.5, 0, 0.5]], "relaxed_in": "SCAN", "starting_structure": "a measured one from the Crystallography Open Database", "before_relaxation": {"space_group": "P6/mmm", "cell": {"a": 5.413, "c": 4.2}, "sites": [["Sm", "1a", 0, 0, 0], ["Pd", "2c", "1/3", "2/3", 0], ["Al", "3g", 0.5, 0, 0.5]]}}, "values": {"volume_Å3_per_atom": 17.53, "density_g_per_cm3": 7.01, "formation_energy_eV_per_atom": -0.982, "band_gap_eV": 0.0, "magnetic_order_without_4f_moments": "none"}, "measured": ["Measured at an unlisted temperature: a = 5.413 Å and c = 4.200 Å (Physik (Berlin) 186, 661, 1993; COD 1522065). The relaxed volume is 1.3% smaller."], "notes_on_the_results": {"notes": ["Relaxed SmPd₂Al₃: space group P6/mmm, 6 atoms in the primitive cell, 17.53 Å³ per atom, 7.01 g/cm³", "Neighbours: Sm has 6 Pd at 3.13 Å and 12 Al at 3.41 Å. Pd has 6 Al at 2.60 Å, 3 Sm at 3.13 Å and 3 Pd at 3.13 Å. Al has 4 Pd at 2.60 Å, 4 Al at 2.71 Å and 4 Sm at 3.41 Å [icosahedron].", "Formation energy: −0.982 eV per atom, from rhombohedral Sm (space group R-3m), fcc Pd (space group Fm-3m, ferromagnetic in SCAN, unlike the real metal) and fcc Al (space group Fm-3m).", "Magnetism: no moments. No lower state came from starting with parallel spins. The relaxation ended with a net 0.07 μB in its cell of 6 atoms, which counts as only a trace, so the final run had no spin. Sm's 4f moment is left out, since its 4f electrons are held in the core.", "Band gap (SCAN): none, so it is a metal. The density of states at the Fermi level, averaged over about 0.1 eV, is 0.42 per eV per atom."]}, "run_times": {"this_calculation": ["The learned potential PET-OMat, first guess at the structure, which DFT may not use (6 atoms): 8 s on 4 vCPUs (AMD EPYC).", "VASP, SCAN single point, 4 runs (6 atoms): from 52 s (80 k-points, spin-polarised, light settings) to 3.7 min (288 k-points, spin-polarised, light settings) on 4 vCPUs (AMD EPYC), summing to 8.0 min.", "The learned potential PET-OMat, finite-difference Hessian to precondition DFT's relaxation, 2 runs (6 atoms): 8 to 9 s each on 4 vCPUs (AMD EPYC).", "VASP, SCAN relaxation, 2 runs (6 atoms): 3.0 min (640 k-points, 3 steps) and 6.8 min (252 k-points, spin-polarised, 4 steps) on 16 vCPUs (AMD EPYC).", "VASP, SCAN single point with band energies (6 atoms, 640 k-points, bands at 116 k-points): 6.5 min on 4 vCPUs (AMD EPYC).", "Together these used 3.6 vCPU-hours."]}}